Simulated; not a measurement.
{"formula": "Sc4Co3Zn", "space_group": "P4/mmm", "property": "relaxed structure and formation energy", "method": {"name": "r²SCAN", "program": "dft", "known_error": "On magnetic metals in our tests, it missed measured formation enthalpies by 0.08 eV per atom and volumes by 2% on average. Its competing phases and elements may have used any of our builds. Put on one zero, their energies agreed within 0.13 meV per atom in nine of ten, but about one magnetic run in fifty ended in another state."}, "notes": ["A learned potential took the relaxation's first steps, and DFT finished it. No distortion of lower symmetry was looked for, except any that an order of spins or orbitals brings, so the crystal may be unstable against one.", "The hull is built from a list of measured and predicted phases of these elements, in the same method. Most of those were relaxed by a learned potential and then loosely by DFT, which in a few left the potential's cell as it was.", "In our tests the cohesive energies of 22 transition metals missed by 0.4 eV per atom on average, and a compound carries its elements' errors in proportion.", "The states at the Fermi level are averaged over about 0.1 eV.", "A label such as Sc1 counts that element's sites, in the structure's order.", "The formation energy is relative to hcp Sc (ferromagnetic in r²SCAN, unlike the real metal; the moments lower that metal by about 40 meV per Sc atom), ferromagnetic fcc Co (lower in r²SCAN than its usual form) and hcp Zn.", "Our list of phases has no other structure of this formula, so none was compared.", "r²SCAN puts the magnetic metals Cr, Fe and Co too low in energy beside many of their compounds, so one that has been made can seem unstable, most of all where that element is among its competing phases. In our tests, the formation energies of CoSb, Co₂P, Zr₂Co, HfCo₂, FeGe, FeSi and Cr₃Si lay about 0.1 to 0.2 eV per atom above measured ones, but those of Pt's alloys with Cr or Fe (CrPt₃, FePt, FePt₃ and Fe₃Pt) lay about as far below.", "r²SCAN can give a metal moments that are too large, or that the real one lacks, and can choose the wrong order."], "values": {"formation_energy_eV_per_atom": -0.338, "energy_above_hull_meV_per_atom": 1, "cohesive_energy_eV_per_atom": 4.31, "band_gap_eV": 0.0, "states_at_fermi_level_per_eV_per_atom": 0.42, "unenhanced_sommerfeld_coefficient_mJ_per_K2_per_mol_of_atoms": 0.99, "density_g_per_cm3": 5.36, "volume_Å3_per_atom": 16.34, "magnetic_order": "antiferromagnetic", "kind_of_order_is_decided_in_this_method": true, "net_moment_μB_per_formula_unit": 0.0, "dimensions_of_bonding": 3, "is_polar": false, "nearest_neighbours_Å": {"Sc–Co": 2.69, "Sc–Zn": 2.9}, "neighbours": {"Sc1": "8 Co (4 at 2.73 and 4 at 2.77 Å) and 6 Sc (1 at 3.10, 1 at 3.11 and 4 at 3.17 Å)", "Sc2": "4 Co at 2.69 Å, 4 Zn at 2.90 Å and 6 Sc (1 at 3.10, 4 at 3.17 and 1 at 3.68 Å)", "Co1": "8 Sc at 2.73 Å and 6 Co (4 at 3.17 and 2 at 3.18 Å)", "Co2": "8 Sc (4 at 2.69 and 4 at 2.77 Å) and 5 Co (4 at 3.17 and 1 at 3.18 Å)", "Zn": "8 Sc at 2.90 Å and 4 Zn at 3.17 Å"}, "shortest_distances_of_other_pairs_Å": {"Co–Zn": 3.32}, "lowest_mixture_of_other_formulas": [{"formula": "Sc3Co2Zn", "space_group": "P4/mmm", "share_of_atoms": 0.75, "formation_energy_eV_per_atom": -0.353, "structure_is_from": "OQMD"}, {"formula": "ScCo", "space_group": "Pm-3m", "share_of_atoms": 0.25, "formation_energy_eV_per_atom": -0.295, "structure_is_from": "the Materials Project"}], "energy_above_that_mixture_meV_per_atom": 1}, "structure": {"cell": {"a": 3.172, "c": 12.993}, "sites": [["Sc", "2g", 0, 0, 0.1197], ["Sc", "2g", 0, 0, 0.3582], ["Co", "1c", 0.5, 0.5, 0], ["Co", "2h", 0.5, 0.5, 0.2445], ["Zn", "1d", 0.5, 0.5, 0.5]], "relaxed_in": "r²SCAN", "before_relaxation": {"source": "a guess, made by putting other elements into another crystal's structure, and relaxing or resizing it with learned potentials", "space_group": "P4/mmm", "cell": {"a": 3.176, "c": 13.045}, "sites": [["Sc", "2g", 0, 0, 0.1196], ["Sc", "2g", 0, 0, 0.3583], ["Co", "1c", 0.5, 0.5, 0], ["Co", "2h", 0.5, 0.5, 0.2443], ["Zn", "1d", 0.5, 0.5, 0.5]]}}, "notes_on_the_results": {"notes": ["The relaxed crystal is itself among the listed phases, one built by analogy with a form of Sc₄Co₃Cu."]}, "run_times": {"relaxation_and_ground_state": ["The learned potential PET-OMat, first guess at the structure, which DFT may not use (8 atoms): 9 s on 4 vCPUs (AMD EPYC).", "r²SCAN single point, 4 runs (spin-polarised): from 18 s (8 atoms, 72 k-points) to 5.5 min (16 atoms, 128 k-points, light settings) on 4 vCPUs (Intel Xeon), summing to 11 min.", "r²SCAN relaxation, 4 runs (spin-polarised): from 9 s (16 atoms, 128 k-points, 5 steps) to 26 s (16 atoms, 128 k-points, 6 steps) on 16 vCPUs, summing to 68 s.", "r²SCAN single point, 9 runs: from 8 s (8 atoms, 256 k-points, light settings) to 33 s (8 atoms, 676 k-points, spin-polarised) on 4 vCPUs (Intel Xeon), summing to 3.2 min.", "r²SCAN single point, 5 runs (16 atoms, spin-polarised): from 7 s (128 k-points, light settings) to 35 s (338 k-points) on 16 vCPUs, summing to 85 s.", "r²SCAN single point with band energies (16 atoms, 338 k-points, bands at 120 k-points, spin-polarised): 33 s on 16 vCPUs (Intel Xeon).", "Together these used 1.8 vCPU-hours."]}}